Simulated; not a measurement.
{"molecule": "Ti(NHtBu)(OMe)3", "what": "The cross section and rate for the ionisation of (tert-butylamido)trimethoxotitanium by electrons, with its polarisability, in the gas", "formula": "C7H19NO3Ti", "ligands": {"NHtBu": "tert-butylamido", "OMe": "methoxo"}, "about": "Each species is calculated as one molecule in vacuum, in its lowest form found. Molecules are chosen to fill series, and some have never been made.", "series": ["The ions of M(NHtBu)(OMe)3, in the gas", "The ions of Ti(OMe)3X, in the gas"], "method": {"structure": "The lowest form found of the neutral, a singlet, from starts that the learned potential OrbMol-v2 proposed. It was relaxed in ωB97X-D3(BJ), in PySCF.", "cross_section": "The binary-encounter-Bethe (BEB) model of Kim and Rudd (Phys. Rev. A 50, 3954), a formula with no fitted constant, on the binding and kinetic energies of Hartree–Fock orbitals from PySCF 2.15.1. Those are in def2-TZVP. The level with the largest share (99%) of the orbital that ωB97X-D3(BJ)'s ion lacks is moved to ωB97M-V's vertical ionisation energy, as is any that lies above that, and the others keep Hartree–Fock's energies, which are often too deep. The rates depend strongly on those levels, so they're rougher than the peak. It's the total over all the ions that a collision gives, but leaves out excitation followed by autoionisation. Orbitals of like energies are listed together. Atoms beyond Ne have that basis uncontracted, and SBKJC core potentials, after Huo and Kim (Chem. Phys. Lett. 319, 576). Ionisation from those cores is left out.", "on_G₀W₀'s_levels": "The same sum, on ωB97X-D3(BJ)'s orbitals in that basis, with their binding energies from PySCF's G₀W₀ (density-fitted, by analytic continuation), and with no level moved. Each estimates a band of the photoelectron spectrum, without spin–orbit coupling, though beyond about 20 eV a real band often breaks up into satellites. Levels that DFT puts deeper than 40 eV only keep DFT's energies, and are marked so. A level's make-up is Löwdin's, in the free atoms' orbitals.", "dipole_and_polarisability": "ωB97M-V without its VV10 term, in PySCF, with all electrons in x2c-TZVPPall and diffuse functions. The polarisability is the electronic part alone, from the dipole in small static fields."}, "checks_against_measurements": ["On 1 measured peak cross section of a transition metal's compound, BEB on Hartree–Fock's levels is off by 0.30 Å² (2.0%), but that is too few to judge. BEB on G₀W₀'s levels is off by 9.7%.", "The rates, and the cross sections away from the peak, aren't checked.", "On 23 measured first photoelectron bands of transition metals' compounds (mostly closed shells), G₀W₀ is off by a mean of 0.25 eV (2.6%) and at most 0.7 eV, which passes the limit of 5% that was set beforehand. Their deeper levels aren't checked.", "On 16 measured polarisabilities (of hydrides, halides, three metallocenes and OsO4), ωB97M-V is off by a mean of 0.31 Å³ (3.6%), which passes the limit of 6% that was set beforehand, as do its trends. It had no case like this one, so this counts as unchecked."], "vertical_ionisation_energy_eV": {"ωB97M-V": 8.24, "PBE0-D3(BJ)": 8.0, "r²SCAN-D4": 7.82, "B2GP-PLYP-D3(BJ)": 8.16}, "Hartree–Fock_orbitals_[binding_eV,kinetic_eV,electrons]": [[9.8, 45.1, 2, "moved to the ionisation energy"], [11.5, 54.5, 2], [12.0, 50.4, 6], [12.5, 47.4, 6], [13.0, 33.7, 2], [13.3, 39.5, 2], [13.9, 28.4, 2], [14.1, 32.4, 2], [14.7, 26.9, 2], [15.2, 29.6, 2], [16.2, 36.4, 6], [16.6, 32.9, 2], [16.6, 37.7, 4], [16.6, 47.1, 2], [17.0, 38.6, 4], [17.0, 43.7, 4], [17.4, 30.7, 2], [20.3, 37.7, 2], [24.5, 43.9, 6], [25.3, 34.7, 4], [27.5, 42.9, 2], [31.7, 43.5, 2], [35.6, 72.0, 6], [52.5, 66.0, 6], [82.8, 37.7, 2], [306.0, 436.0, 14], [422.2, 601.9, 2], [558.7, 794.4, 6]], "BEB_cross_section_Å²": {"10 eV": 0.299, "12 eV": 0.663, "15 eV": 2.71, "20 eV": 8.3, "30 eV": 17.5, "50 eV": 25.9, "70 eV": 28.2, "100 eV": 28.1, "200 eV": 23.1, "500 eV": 13.9, "1000 eV": 8.5}, "its_peak": {"eV": 82, "Å²": 28.4}, "BEB_rate_coefficient_for_Maxwellian_electrons_m³_per_s": {"kT = 2 eV": {"value": 5.4e-16, "with_the_methods'_highest_and_lowest_ionisation_energies": [5.4e-16, 6.4e-16]}, "kT = 3 eV": {"value": 4.3e-15, "with_the_methods'_highest_and_lowest_ionisation_energies": [4.3e-15, 4.7e-15]}, "kT = 5 eV": {"value": 3e-14, "with_the_methods'_highest_and_lowest_ionisation_energies": [3e-14, 3.1e-14]}, "kT = 10 eV": {"value": 1.7e-13, "with_the_methods'_highest_and_lowest_ionisation_energies": [1.7e-13, 1.8e-13]}}, "on_G₀W₀'s_levels": {"G₀W₀_levels_[binding_eV,kinetic_eV,electrons,make-up]": [[8.5, 48.9, 2, "64% N 2p"], [9.9, 58.4, 2, "75% O 2p"], [10.4, 55.6, 4, "66% O 2p"], [10.6, 54.1, 2, "58% O 2p"], [11.0, 53.6, 4, "50% O 2p"], [11.2, 45.8, 2, "47% C 2p"], [12.0, 34.2, 2, "64% C 2p, 27% H 1s"], [12.2, 40.4, 2, "43% C 2p, 25% N 2p"], [13.0, 29.2, 2, "57% C 2p, 42% H 1s"], [13.1, 34.0, 2, "45% C 2p, 34% H 1s"], [13.8, 27.5, 2, "59% C 2p, 35% H 1s"], [14.1, 30.2, 2, "50% C 2p, 31% H 1s"], [14.9, 34.8, 2, "52% C 2p, 23% H 1s"], [14.9, 40.6, 6, "42% C 2p, 31% O 2p"], [15.2, 40.1, 8, "42% C 2p, 29% O 2p"], [15.4, 33.9, 4, "48% C 2p, 21% H 1s"], [15.4, 43.9, 2, "38% O 2p, 35% C 2p"], [15.9, 30.3, 2, "51% C 2p, 22% H 1s"], [18.1, 38.7, 2, "27% H 1s, 25% C 2p"], [21.7, 46.1, 6, "36% C 2s, 32% H 1s"], [22.3, 35.5, 4, "47% C 2s, 32% H 1s"], [23.7, 44.1, 2, "30% C 2s, 26% N 2s"], [26.9, 43.6, 2, "38% C 2s, 30% N 2s"], [29.8, 71.9, 6, "64% O 2s"], [44.6, 64.7, 6, "96% Ti 3p", "DFT's"], [69.8, 37.0, 2, "96% Ti 3s", "DFT's"], [280.0, 435.5, 14, "99% C 1s", "DFT's"], [391.1, 601.3, 2, "100% N 1s", "DFT's"], [522.4, 793.8, 6, "100% O 1s", "DFT's"]], "BEB_cross_section_Å²": {"10 eV": 0.223, "12 eV": 1.31, "15 eV": 4.3, "20 eV": 11.5, "30 eV": 22.0, "50 eV": 30.9, "70 eV": 33.1, "100 eV": 32.7, "200 eV": 26.4, "500 eV": 15.8, "1000 eV": 9.61}, "its_peak": {"eV": 78, "Å²": 33.3}, "BEB_rate_coefficient_for_Maxwellian_electrons_m³_per_s": {"kT = 2 eV": 7.8e-16, "kT = 3 eV": 6.3e-15, "kT = 5 eV": 4.2e-14, "kT = 10 eV": 2.2e-13}, "agreement": "Its first level, at 8.52 eV, is 3% above ωB97M-V's vertical ionisation energy. Its peak is 17% above that on Hartree–Fock's levels, and its rate at kT = 3 eV is 46% above theirs."}, "in_ωB97M-V": {"dipole_moment_D": 0.54, "mean_polarisability_Å³": 22.5}, "atoms_in_ωB97X-D3(BJ)_Å": "Ti 0.000 0.000 0.000; C -0.941 1.720 2.545; C -1.948 1.896 1.402; C -3.295 1.273 1.800; C -2.128 3.390 1.098; N -1.424 1.220 0.213; H 0.043 2.128 2.265; H -0.819 0.655 2.794; H -1.286 2.244 3.450; H -4.027 1.379 0.982; H -3.168 0.199 2.008; H -3.714 1.760 2.697; H -2.827 3.534 0.258; H -2.531 3.929 1.971; H -1.164 3.844 0.821; H -2.014 1.374 -0.599; C 2.104 2.178 0.091; O 1.559 0.890 0.163; H 2.783 2.352 0.944; H 2.683 2.302 -0.841; H 1.311 2.948 0.111; C -0.234 -1.930 -2.315; O -0.202 -0.701 -1.638; H -0.362 -2.771 -1.610; H -1.074 -1.943 -3.030; H 0.703 -2.083 -2.878; C 0.834 -1.702 2.323; O 0.017 -1.286 1.260; H 0.332 -1.519 3.289; H 1.041 -2.783 2.243; H 1.796 -1.158 2.321", "run_times": ["ωB97X-D3(BJ) relaxations of a neutral species, with its vibrations, and its single points in four functionals and with spin–orbit coupling, and its ions at that structure, its Hartree–Fock orbitals and its dipole in small fields, in PySCF (31 atoms): 2,188 s on 16 vCPUs (AMD EPYC).", "ωB97X-D3(BJ) single points of a neutral and its cation, with the neutral's Hartree–Fock orbitals and G0W0 levels, in PySCF (31 atoms): 742 s on 16 vCPUs (AMD EPYC)."]}